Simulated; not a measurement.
{"formula": "Ta3TeBr7", "space_group": "Cm", "property": "effective masses", "method": {"name": "r²SCAN+rVV10 without spin–orbit coupling or phonons, as the bare bands' conductivity masses, averaged over each edge's carriers at 300 K", "program": "The DFT code and BoltzTraP2 26.3.1", "known_error": "We have no test on bands as narrow as its holes', whose masses depend strongly on the functional, and whose real carriers often hop as small polarons, while in our tests the electrons' masses of 12 semiconductors were 8% off HSE06's."}, "notes": ["The layers lie in the ab plane.", "A carrier's mass is the harmonic mean over directions.", "The distance to the next band is the least at one k-point, among the states within 0.1 eV of the edge.", "Coordinates of k are in the reciprocal axes of the conventional cell."], "caution": "The crystal's structure or ground state is in some doubt; see the notes after the results.", "values": {"electron_mass_mₑ": 2.9, "electron_masses_by_direction_mₑ": {"at 8° from the normal to the ab plane": 2.2, "along b": 2.9, "at 8° from a": 4.3}, "electron_mass_within_layers_mₑ": 3.4, "electron_density_of_states_mass_mₑ": 2.7, "effective_density_of_conduction_states_at_300_K_per_cm3": 1.1e+20, "conduction_bottom_at": "zone-boundary point k = (1, 0, −0.5)", "distance_to_the_next_conduction_band_eV": 0.99, "hole_mass_mₑ": 7.4, "hole_masses_by_direction_mₑ": {"along b": 4.8, "at 3° from c": 7.8, "at 3° from the normal to the bc plane": 14}, "hole_mass_within_layers_mₑ": 6.5, "hole_density_of_states_mass_mₑ": 13, "effective_density_of_valence_states_at_300_K_per_cm3": 1.1e+21, "valence_top_at": "zone-boundary point k = (1, 0, −0.5)", "distance_to_the_next_valence_band_eV": 0.02}, "structure": {"cell": {"a": 12.409, "b": 7.155, "c": 8.964, "beta": 131.32}, "sites": [["Ta", "2a", 0, 0, 0], ["Ta", "4b", 0.204, 0.2022, 0.0029], ["Te", "2a", 0.9869, 0, 0.687], ["Br", "2a", 0.4247, 0, 0.2594], ["Br", "2a", 0.5371, 0, 0.7972], ["Br", "2a", 0.9025, 0, 0.2085], ["Br", "4b", 0.1704, 0.2509, 0.253], ["Br", "4b", 0.2882, 0.2475, 0.796]], "relaxed_in": "r²SCAN+rVV10", "starting_structure": "a calculated one from the Alexandria database"}, "ground_state": {"method": "r²SCAN+rVV10", "program": "dft", "energy_above_hull_meV_per_atom": 0, "magnetic_order": "none"}, "notes_on_the_results": {"notes": ["The remaining notes are on the crystal's structure and ground state.", "At its size, the gap in r²SCAN+rVV10 is typically 20 to 40% too narrow, by our tests, and can be under half the real one."]}, "run_times": {"this_property": ["r²SCAN+rVV10 single point with band energies, 5 runs (11 atoms, 100 k-points): from 13 s (bands at 36 k-points) to 38 s (bands at 320 k-points) on 16 vCPUs (Intel Xeon), summing to 2.2 min.", "BoltzTraP2, band interpolation and Boltzmann transport (11 atoms, 3 bands, 342 irreducible k-points): 4 s on 4 vCPUs (AMD EPYC).", "Together these used 36 vCPU-minutes."]}}